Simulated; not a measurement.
{"formula": "LiCuVO4", "space_group": "Imma", "property": "orbital make-up of the electronic states", "method": {"name": "r²SCAN+U (U = 3 eV on Cu and 1 eV on V), with Löwdin's projections of the states", "program": "our DFT code", "known_error": "In our tests on eleven compounds of Cr to Ni, VASP's U, which acts on other orbitals than our DFT code's, gave the d states 1 to 9 points more of the valence edge, in one made the lowest empty state another band's, and moved the d states' centre up by up to 0.4 eV and the anion's p down by up to 0.6 in the five where those were compared, while another choice of orbitals often changes a share by 10 to 60% of itself."}, "notes": ["Our DFT code projects the states on free atoms' orbitals, made orthogonal by Löwdin's method, and our own script averages over energy, so counts and shares are approximate.", "A shell's centre is the mean energy of the middle 80% of its filled states, over all its element's atoms, and its marks are the means around their 10% and 90% points. Its count includes its share of the bonds, so a formally empty shell has one too.", "What a shell has below the lowest energy that is counted, as in the 2s bands of N, O and F, is left out, so its count can be short.", "Energies are from the valence-band top, and states are counted down to −12 eV. A shell may have gaps between its marks, so its centre is a mean and needn't be a level. Weight in a distant band can pull a mark far out, and the centre too.", "The U lowers the filled states of the shell that it acts on and raises the empty ones, so these figures depend on its size.", "The shares of the highest filled and the lowest empty state are means over any states that are degenerate with them. Those within 0.3 eV can differ, since a flatter band nearby can outweigh that state.", "The rest of the states lies in shells that aren't named, such as most elements' outer s, or in no orbital, as between the atoms. Most metals' empty p shells aren't projected on, so their neighbours' counts and shares take in part of that weight.", "The remaining notes are on the crystal's structure and ground state.", "In our tests on ten oxides and oxychlorides of divalent Cu, the gap in r²SCAN with a U missed measured ones by 0.4 eV on average, and was from 1.0 too narrow to 0.4 too wide.", "r²SCAN+U can choose the wrong magnetic order, or give one to a crystal that really has none."], "caution": "The crystal's structure or ground state is in some doubt; see the notes after the results.", "structure": {"cell": {"a": 5.647, "b": 5.76, "c": 8.74}, "sites": [["Li", "4c", 0.25, 0.25, 0.25], ["Cu", "4a", 0, 0, 0], ["V", "4e", 0, 0.25, 0.6167], ["O", "8h", 0, 0.0142, 0.7273], ["O", "8i", 0.2378, 0.25, -0.0008]], "relaxed_in": "r²SCAN+U (U = 3 eV on Cu and 1 eV on V)", "starting_structure": "a measured one from the Crystallography Open Database"}, "values": {"filled_shells": {"Cu 3d": {"electrons_per_atom": 9.2, "centre_eV": -3.46, "lower_mark_eV": -5.7, "upper_mark_eV": -1.3}, "V 3d": {"electrons_per_atom": 2.9, "centre_eV": -3.62, "lower_mark_eV": -5.2, "upper_mark_eV": -1.8}, "O 2p": {"electrons_per_atom": 4.9, "centre_eV": -2.89, "lower_mark_eV": -5.1, "upper_mark_eV": -0.9}}, "shares_within_0.3_eV_of_the_valence_band_top_percent": {"O 2p": 69, "Cu 3d": 27, "V 3d": 2, "the rest": 2}, "shares_within_0.3_eV_of_the_conduction_band_bottom_percent": {"Cu 3d": 58, "O 2p": 23, "V 3d": 14, "the rest": 5}, "shares_of_the_highest_filled_state_percent": {"O 2p": 73, "Cu 3d": 25, "the rest": 2}, "shares_of_the_lowest_empty_state_percent": {"Cu 3d": 52, "V 3d": 23, "O 2p": 22, "the rest": 3}}, "ground_state": {"method": "r²SCAN+U", "program": "our DFT code", "energy_above_hull_meV_per_atom": 1, "magnetic_order": "antiferromagnetic"}, "notes_on_the_results": {"notes": ["The remaining notes are on the crystal's structure and ground state.", "Learned potentials relaxed some other structures of this formula and put them higher, and DFT didn't calculate them, so one may still be lower.", "The electrons with a U may settle in several states, and this is the lowest that a search found in this cell."]}, "run_times": {"this_property": ["Our DFT code, r²SCAN+U single point with density of states (28 atoms, 6×6×6 k-mesh, 12×12×12 k-mesh for the density of states, spin-polarised): 14 min on 16 vCPUs (AMD EPYC)."]}}